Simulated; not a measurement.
{"property": "adsorption energy", "adsorbate": "OH", "adsorbate_name": "hydroxyl radical", "adsorbate_formula": "HO", "surface": "bare cubic TaN(100), distorted", "series": ["Adsorption of OHx on bare cubic TaN(100), distorted, changing the number of H", "Adsorption of the radicals CH3, NH2, OH and F on bare cubic TaN(100), distorted, changing the element", "Adsorption of OH on the bare (100) faces of cubic nitrides and carbides, changing the compound"], "definition": "The energy of the slab with one adsorbate, less those of the relaxed clean slab and the free adsorbate, so that a negative one means binding. It has no zero-point, thermal or spin–orbit term.", "method": "Plane-wave PAW DFT, with a dipole correction and Gaussian smearing of 0.2 eV, extrapolated to none. r²SCAN+rVV10 relaxed the slabs at a cutoff of 570 eV with a Γ-centred 3×3 mesh. rev-vdW-DF2, vdW-DF2 and RPBE each relaxed the lowest structure and its references again, with no search of its own (so a looser form may be lower in it) and with the slab scaled to its own lattice, at 510 eV (570 for vdW-DF2). The free adsorbate is in a box, at Γ with 0.01 eV of smearing. The DFT code's cutoffs are the middle of a smooth edge, and its single points have its search for lower electronic states. The slab's runs have no spin, and that with the adsorbate was tested for a magnetic state.", "slab": "The slab was cut from the bulk crystal, with 3 atomic layers. The lowest is held at the bulk's places. The best arrangements from annealing with the learned potential PET-MAD-S were at most 0.01 eV lower in DFT. Its cell has 48 Ta and 48 N, and one adsorbate on one side, which is 0.65 per nm².", "search": "The learned potential PET-MAD with D3 and another learned potential proposed poses from 208 starts and 24 further moves. DFT took a few steps in 10 trials, and went on to relax 5. The search was for the whole molecule, and didn't look for its reactions, whose products may lie much lower. Starts were put in contact, so a barrier may lie between the gas and a structure here.", "known_errors": "Against 5 measured energies of small molecules on RuO₂, IrO₂ and TiN, r²SCAN+rVV10 failed our check. It missed them by 0.47 eV on average (41% of their mean), mostly binding too strongly. The other methods' errors in the energies were 31% in rev-vdW-DF2, 17% in vdW-DF2 and 36% in RPBE. Against the RPA on its own structures, on Cu, Ru, Mo and TiN, r²SCAN+rVV10 bound molecules more strongly by 0.42 eV on average (44%, in 38 cases), and atoms and radicals by 0.45 eV (12%, in 17). rev-vdW-DF2 did so by 21% and 13%. In 70 random cases, two searches that were at least as thorough as this one differed by over 0.05 eV in five (by up to 1.2 eV, or about 50%), and in a sixth only one of them found a minimum with the molecule whole. So a lower structure is missed in a few per cent or more. In 25 cases, 1.3 to 2 times the area moved the energy by 0.02 eV on average (1%), and 0.19 at most. On ten metallic faces two more held layers moved CO's and O's energies by 0.06 eV on average (2%), and by 0.13 at most. ", "notes": ["Real cubic TaN has vacancies. This perfect, thin slab distorts, which lifts one top N in four and lowers the energy by about 0.17 eV for each top Ta. That pattern is this cell's, not a measured one, and an adsorbate can change it.", "The energies here count from a higher, metastable form."], "adsorption_energy_eV": {"r²SCAN+rVV10": -4.63, "rev-vdW-DF2": -4.59, "vdW-DF2": -4.48, "RPBE": -4.14}, "agreement": "The 4 functionals agree on the sign. They span 0.49 eV, or 11% of r²SCAN+rVV10's value.", "in_r²SCAN+rVV10": {"geometry": {"about": "A bond here is a distance within 0.4 Å of the sum of two covalent radii, or 0.3 Å with H.", "binding": "Its O is bonded to 1 Ta of the surface.", "bonds_to_the_surface": {"adsorbate O to surface Ta (which had 5 N among its neighbours)": {"ang": [1.94], "bond_index_ICOBI": [0.93]}}, "height_of_its_lowest_O_over_the_outermost_N_ang": 1.89, "its_most_changed_bonds_free_and_adsorbed_ang": {"O–H": [[0.973, 0.961]]}, "largest_move_in_the_slab_but_for_H_ang": {"N": 0.44}, "shortest_distance_to_its_periodic_images_ang": 11.88}, "parts_of_the_energy_eV": {"straining_the_slab": 0.45, "straining_the_adsorbate": 0.01, "joining_the_two_in_those_shapes": -5.09}, "rVV10's_term_within_the_whole_eV": -0.09, "bader_charges_e": {"net_on_the_adsorbate's_atoms": -0.62, "at_its_closest_bonds_before_and_after": {"adsorbate O": [-0.56, -1.2], "surface Ta (which had 5 N among its neighbours)": [1.81, 2.21]}}, "dipole_of_the_free_adsorbate_debye": 1.64, "work_function_clean_and_covered_eV": [3.35, 3.41], "d_band_centre_of_the_clean_site_from_the_fermi_level_eV": {"Ta": 0.54}, "moments_muB": {"free_adsorbate": 1.0, "clean_slab": 0.0, "slab_with_the_adsorbate": 0.0, "of_which_on_the_adsorbate_by_hirshfeld": 0.0}, "vibrations": {"about": "Harmonic and unscaled. The slab is fixed. Modes against the surface are rough, and those under 100 cm⁻¹ aren't listed.", "free_per_cm": [3716], "adsorbed_per_cm": [3817, 643, 582, 317, 180, 173], "change_of_zero_point_energy_on_adsorption_eV": 0.12}, "other_relaxed_structures": [{"binding": "Its O is bonded to 1 Ta of the surface.", "closest_bonds": ["adsorbate O to surface Ta (which had 5 N among its neighbours), 1.95 Å"], "energy_from_the_same_zero_eV": -4.59}, {"binding": "Its O is bonded to 2 Ta of the surface.", "closest_bonds": ["adsorbate O to surface Ta (which had 5 N among its neighbours), 2.23 Å", "adsorbate O to surface Ta (which had 5 N among its neighbours), 2.23 Å"], "energy_from_the_same_zero_eV": -4.19}], "structure": {"about": "In Å, from the slab's nearest atom, with z along the outward normal.", "cell_ang": [[12.409, 0.0, 0.0], [0.0, 12.409, 0.0], [0.0, 0.0, 22.0]], "adsorbate": ["O 0.19 -0.08 1.93", "H -0.36 0.44 2.51"], "nearest_atoms_of_the_slab": ["Ta 0.00 0.00 0.00", "N -1.57 1.50 0.30", "N 1.64 -1.66 -0.15", "N 1.66 1.46 -0.18", "N -1.46 -1.68 -0.02", "Ta -0.02 2.89 -0.26", "Ta -2.92 -0.07 -0.28", "Ta 3.30 -0.21 -0.26", "Ta -0.06 -3.34 -0.26", "N 0.07 -0.25 -2.35"]}}, "as_the_other_functionals_relaxed_it": {"rev-vdW-DF2": {"lattice_longer_by_percent": 0.4, "bond_from_its_O_to_Ta_ang": 1.95}, "vdW-DF2": {"lattice_longer_by_percent": 2.9, "bond_from_its_O_to_Ta_ang": 1.96, "clean_slab's_largest_move_from_r²SCAN+rVV10's_scaled_one_ang": 0.5, "note": "Relaxed again without the adsorbate, its slab ended 0.05 eV below its first form in this functional, and its energies count from that lower one."}, "RPBE": {"lattice_longer_by_percent": 1.2, "bond_from_its_O_to_Ta_ang": 1.97}}, "orbital_levels_from_the_vacuum_eV": {"about": "An empty level within 1.2 eV of the vacuum is left out.", "r²SCAN+rVV10": {"free_adsorbate": {"highest_filled": -7.69, "lowest_empty": -5.34}}}, "runs_below": "They are those on the slab with its adsorbate, and any that ran out of memory. The references' had like inputs, and are left out with their warnings. The first steps were stopped after six on purpose, which the DFT code can call a failure.", "run_times": ["run in the DFT code that needed more memory, 17 runs: 122 to 489 s each on 8 vCPUs (AMD EPYC, Intel Xeon).", "relaxations with a learned potential, and not DFT (98 atoms): 27 s on one shared H100.", "search for poses with the learned potential PET-MAD-S 1.6.0 and D3 (98 atoms): 813 s on 16 vCPUs (AMD EPYC).", "r²SCAN+rVV10 first steps from several poses in the DFT code, 3 runs (98 atoms): 892 to 1,887 s each on 16 vCPUs (AMD EPYC).", "r²SCAN+rVV10 relaxation, 5 runs (98 atoms): 590 to 1,208 s each on 16 vCPUs (AMD EPYC, Intel Xeon).", "r²SCAN+rVV10 forces at displaced structures, for vibrations, in the DFT code (98 atoms): 2,023 s on 16 vCPUs (AMD EPYC).", "run in the DFT code that needed more memory: 2,624 s on 16 vCPUs (AMD EPYC).", "r²SCAN+rVV10 single point (98 atoms): 4,263 s on 32 vCPUs (AMD EPYC).", "r²SCAN+rVV10 single point, 3 runs (98 atoms): 431 to 485 s each on 16 vCPUs (AMD EPYC).", "rev-vdW-DF2 relaxation (98 atoms): 517 s on 16 vCPUs (AMD EPYC).", "rev-vdW-DF2 single point (98 atoms): 117 s on 16 vCPUs (AMD EPYC).", "vdW-DF2 relaxation (98 atoms): 473 s on 16 vCPUs (AMD EPYC).", "vdW-DF2 single point (98 atoms): 178 s on 16 vCPUs (Intel Xeon).", "RPBE relaxation (98 atoms): 839 s on 8 vCPUs (AMD EPYC).", "RPBE single point (98 atoms): 127 s on 16 vCPUs (AMD EPYC)."]}